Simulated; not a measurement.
{"layers_of": "Cp", "formula": "C5H5", "series": "Only the coverage changes.", "abbreviations": {"Cp": "cyclopentadienyl, C5H5"}, "face": "Mo(111)", "about": "Part of a network of reactions for the thermal atomic layer deposition of Mo on itself. The slab was cut from the crystal at rev-vdW-DF2's lattice (a = 3.149 Å), and is 9.7 Å thick, with its lowest 50% of atoms held. In rev-vdW-DF2 its surface energy is 8% above that of the lowest face that was tried, (110). In rev-vdW-DF2's tests of this slab with Cl, CO and an adatom, a finer k-mesh than the energies' moved an energy of adsorption by up to 0.03 eV (1.5%), a wider cell (where the site was the same) by 0.010 eV (0.6%), and more held layers by 0.06 eV (3.7%), where the percentages are of those energies' mean size.", "method": "Plane-wave PAW DFT in our DFT code. rev-vdW-DF2 made the structures and vibrations, from starts that learned potentials proposed, and r²SCAN+rVV10, optB88-vdW and RPBE are single points on those structures. optB88-vdW is close kin to rev-vdW-DF2, so their agreement shows little. RPBE has no dispersion, so it binds large fragments too weakly, to the slab and to each other. A star marks what is adsorbed. Energies are electronic, with no zero-point energy unless they say so. PET-MAD ran with D3 dispersion. The slab is Mo108, with its lowest 54 atoms held, in a cell of 1.55 nm² by 27.5 Å, with a dipole correction. Its k-mesh is 2×2 shifted for structures and 2×2 shifted for energies, which are extrapolated from a Gaussian smearing of 0.2 eV. Each energy had a search for lower electronic states. rev-vdW-DF2's also tested for a magnet, and the other methods have spin only where it found one. Each layer is the lowest that was found with every copy whole and touching the slab, and with no atom of the slab over about 1.8 Å from its site. It has to repeat with the cell, so an order that doesn't fit is missed. Copies may not come within bonding distance, of about 1.25 single bonds, except by metal, Si or B atoms, or as bare P. Nothing here tests a layer against breaking up, or against a compound of the film. The cell holds only a few copies, and some counts can't pack evenly in it. So where the binding jumps, and by how much, depends on the cell as well as on the ligand. ", "known_errors": ["Against 9 binding energies of H, O and small molecules on Ru, Rh and Ir, derived from measurements, the mean absolute error was 0.33 eV (29% of the mean size) in rev-vdW-DF2, 0.49 (43%) in r²SCAN+rVV10, 0.33 (29%) in optB88-vdW and 0.29 (25%) in RPBE. In rev-vdW-DF2, all of them were too strong. RPBE's error is mostly that of NH₃ and two alkanes, which it binds too weakly or not at all. In rev-vdW-DF2, 7 differences between them of over 0.2 eV (0.61 on average) were 25% off, and 100% had the right sign. So rev-vdW-DF2 missed our pass mark (0.2 eV and 25%, with differences under 50% off and 85% right in sign). Trends between faces are barely tested. No measured case had a halogen, a precursor or a large ligand, or was on Mo or a compound.", "Against the 7 densest layers seen in vacuum on Ru and Rh, the mean absolute error was 0.10 of a layer (17% of the mean size) in rev-vdW-DF2, 0.14 (23%) in r²SCAN+rVV10, 0.10 (17%) in optB88-vdW and 0.08 (14%) in RPBE. Ours end where one more molecule binds by under 30 kT, partly at assumed temperatures, and Cl's and Br's were 56% and 31% too dense in rev-vdW-DF2, though slow sticking may limit the measured ones. Against 2 measured falls of binding with coverage on Ru, the mean absolute error was 0.18 eV (41% of the mean size) in rev-vdW-DF2, 0.15 (34%) in r²SCAN+rVV10, 0.18 (40%) in optB88-vdW and 0.07 (16%) in RPBE. So rev-vdW-DF2 met our pass mark (20% in the layers, and 0.2 eV and 50% in the falls). No measured case was of a large ligand, or on Mo or a compound.", "For 42 random fragments and faces, a search twice as long from another seed differed by 0.010 eV a copy on average over 216 counts (4% of their mean change with coverage), and 0.24 at worst, where no atom of the slab had moved by over 0.8 Å. Where one had, it was 0.037 eV a copy on average over 69 counts (11% of their mean change with coverage), and 0.23 at worst.", "In 54 random cases with no spin in the narrower cells, VASP's r²SCAN+rVV10 gave the changes in a copy's mean energy with coverage within 0.011 eV of this program's on average (2.4% of their mean size), and 0.05 eV at worst."], "search": "At each count the learned potential PET-MAD began 80 to 112 relaxations, of ordered and random arrangements and of changes to the lowest. Another learned potential also ranked the lowest, with short anneals. DFT relaxed up to 5 of each count, and a lower one may exist.", "reaction": "5 CH4(g) → (Cp)* + 7.5 H2(g)", "how_to_read": "A further copy's energy is the mean for those added since the row before. Structures have z from the clean slab's highest atom, and leave out H. Distances between copies leave out H.", "clean_face_in_rev-vdW-DF2": {"sides_Å": [[13.36, 0.0], [-6.68, 11.57]], "repeats_of_its_smallest_cell": 9, "work_function_eV": 4.27, "highest_atoms_Å": "Mo 0.00 2.57 -1.44; Mo -2.23 6.43 -1.44; Mo -4.45 10.28 -1.44; Mo 4.45 2.57 -1.44; Mo 2.23 6.43 -1.44; Mo 0.00 10.28 -1.44; Mo 8.91 2.57 -1.44; Mo 6.68 6.43 -1.44; Mo 4.45 10.28 -1.44; Mo 2.23 1.29 -0.72; Mo 0.00 5.14 -0.72; Mo -2.23 9.00 -0.72; Mo 6.68 1.28 -0.72; Mo 4.45 5.14 -0.72; Mo 2.23 9.00 -0.72; Mo 11.13 1.28 -0.72; Mo 8.91 5.14 -0.72; Mo 6.68 9.00 -0.72; Mo 0.00 0.00 0.00; Mo -2.22 3.85 0.00; Mo -4.45 7.71 0.00; Mo 4.46 0.00 0.00; Mo 2.23 3.85 0.00; Mo 0.00 7.71 0.00; Mo 8.91 0.00 0.00; Mo 6.68 3.85 0.00; Mo 4.46 7.71 0.00"}, "layers": [{"copies": 1, "per_nm²": 0.6, "each_further_copy_eV": {"rev-vdW-DF2": 3.6, "r²SCAN+rVV10": 4.15, "optB88-vdW": 3.6, "RPBE": 5.16, "range": "1.56 eV, 38% of their mean size (0.55 eV without RPBE)", "signs": "agree"}, "in_rev-vdW-DF2": {"copies_by_their_bonds": {"C to 1 Mo (×5)": 1}, "bonds_to_the_slab_Å": {"C–Mo": "2.38"}, "mean_bader_charge_e": -0.46, "work_function_eV": 4.07, "largest_move_of_a_slab_atom_Å": 0.21, "structure_Å": "C 5.72 12.34 2.24; C 5.63 10.91 2.24; C 6.95 10.38 2.25; C 7.87 11.48 2.27; C 7.11 12.69 2.27"}}, {"copies": 2, "per_nm²": 1.3, "each_further_copy_eV": {"rev-vdW-DF2": 3.97, "r²SCAN+rVV10": 4.51, "optB88-vdW": 4.02, "RPBE": 5.81, "range": "1.84 eV, 40% of their mean size (0.54 eV without RPBE)", "signs": "agree"}, "mean_of_all_copies_eV": {"rev-vdW-DF2": 3.79, "r²SCAN+rVV10": 4.33, "optB88-vdW": 3.81, "RPBE": 5.48}, "in_rev-vdW-DF2": {"copies_by_their_bonds": {"C to 1 Mo (×3); C to 2 Mo (×2)": 1, "C to 1 Mo (×5)": 1}, "bonds_to_the_slab_Å": {"C–Mo": "2.31 to 2.59"}, "to_the_nearest_other_copy_Å": "3.92", "mean_bader_charge_e": -0.67, "work_function_eV": 3.88, "largest_move_of_a_slab_atom_Å": 0.21, "structure_Å": "C -2.67 8.40 1.55; C -1.74 7.38 2.01; C -0.50 7.99 2.35; C -0.56 9.36 2.00; C -1.91 9.69 1.54; C 3.39 8.41 2.21; C 4.74 8.87 2.26; C 5.59 7.72 2.30; C 4.77 6.56 2.27; C 3.41 6.98 2.23"}}, {"copies": 3, "per_nm²": 1.9, "each_further_copy_eV": {"rev-vdW-DF2": 4.04, "r²SCAN+rVV10": 4.57, "optB88-vdW": 4.07, "RPBE": 5.89, "range": "1.85 eV, 40% of their mean size (0.53 eV without RPBE)", "signs": "agree"}, "mean_of_all_copies_eV": {"rev-vdW-DF2": 3.87, "r²SCAN+rVV10": 4.41, "optB88-vdW": 3.9, "RPBE": 5.62}, "in_rev-vdW-DF2": {"copies_by_their_bonds": {"C to 1 Mo (×3); C to 2 Mo (×2); H to 1 Mo": 2, "C to 1 Mo (×5)": 1}, "bonds_to_the_slab_Å": {"C–Mo": "2.32 to 2.65", "H–Mo": "2.16 to 2.17"}, "to_the_nearest_other_copy_Å": "3.84 to 3.98", "mean_bader_charge_e": -0.75, "work_function_eV": 3.73, "largest_move_of_a_slab_atom_Å": 0.22, "structure_Å": "C 3.02 8.92 1.54; C 3.38 10.26 2.00; C 2.20 10.96 2.36; C 1.08 10.16 2.05; C 1.53 8.86 1.57; C 8.45 4.56 1.54; C 9.38 3.53 2.01; C 10.61 4.13 2.36; C 10.57 5.51 2.01; C 9.22 5.84 1.53; C 2.36 5.03 2.28; C 1.08 4.41 2.23; C 1.29 2.99 2.24; C 2.69 2.75 2.27; C 3.36 4.01 2.30"}}, {"copies": 4, "per_nm²": 2.6, "each_further_copy_eV": {"rev-vdW-DF2": 4.48, "r²SCAN+rVV10": 4.95, "optB88-vdW": 4.64, "RPBE": 6.59, "range": "2.11 eV, 41% of their mean size (0.47 eV without RPBE)", "signs": "agree"}, "mean_of_all_copies_eV": {"rev-vdW-DF2": 4.02, "r²SCAN+rVV10": 4.55, "optB88-vdW": 4.08, "RPBE": 5.86}, "in_rev-vdW-DF2": {"copies_by_their_bonds": {"C to 1 Mo; C to 2 Mo (×2); C to 3 Mo (×2); H to 1 Mo (×2)": 1, "C to 1 Mo (×5)": 1, "C to 1 Mo (×2); C to 2 Mo (×2)": 1, "C to 1 Mo (×3); C to 2 Mo (×2)": 1}, "bonds_to_the_slab_Å": {"C–Mo": "2.19 to 2.62", "H–Mo": "1.99 to 2.00"}, "to_the_nearest_other_copy_Å": "3.75 to 3.85", "mean_bader_charge_e": -0.91, "work_function_eV": 3.56, "largest_move_of_a_slab_atom_Å": 0.22, "structure_Å": "C 5.64 1.13 1.62; C 4.47 0.45 2.13; C 3.29 1.14 1.64; C 3.69 2.41 0.98; C 5.23 2.41 0.97; C 0.17 8.94 2.24; C 1.15 7.90 2.30; C 0.47 6.65 2.31; C -0.93 6.91 2.26; C -1.12 8.33 2.21; C 10.71 0.70 1.69; C 9.35 0.95 2.19; C 9.23 2.34 2.46; C 10.45 2.99 2.22; C 11.41 2.01 1.72; C 7.03 9.66 1.53; C 8.38 9.30 2.00; C 8.39 7.93 2.37; C 7.14 7.35 2.04; C 6.24 8.39 1.55"}}, {"copies": 5, "per_nm²": 3.2, "each_further_copy_eV": {"rev-vdW-DF2": 5.38, "r²SCAN+rVV10": 5.74, "optB88-vdW": 5.37, "RPBE": 7.55, "range": "2.18 eV, 36% of their mean size (0.37 eV without RPBE)", "signs": "agree"}, "mean_of_all_copies_eV": {"rev-vdW-DF2": 4.29, "r²SCAN+rVV10": 4.78, "optB88-vdW": 4.34, "RPBE": 6.2}, "in_rev-vdW-DF2": {"copies_by_their_bonds": {"C to 1 Mo; C to 2 Mo (×2); H to 1 Mo": 1, "C to 1 Mo (×5)": 1, "C to 1 Mo; C to 2 Mo (×2); C to 3 Mo (×2); H to 1 Mo (×2)": 1, "C to 1 Mo; C to 2 Mo (×2)": 1, "C to 1 Mo (×2); C to 2 Mo (×2)": 1}, "bonds_to_the_slab_Å": {"C–Mo": "2.20 to 2.67", "H–Mo": "1.92 to 2.17"}, "to_the_nearest_other_copy_Å": "3.13 to 3.31", "mean_bader_charge_e": -0.86, "work_function_eV": 3.52, "largest_move_of_a_slab_atom_Å": 0.25, "structure_Å": "C -1.69 8.27 1.67; C -0.70 8.84 2.56; C -1.08 10.13 2.90; C -2.31 10.47 2.26; C -2.78 9.28 1.51; C 8.61 -0.62 2.52; C 10.00 -0.42 2.33; C 10.20 0.96 2.03; C 8.93 1.58 2.04; C 7.94 0.62 2.33; C 4.07 6.03 1.58; C 4.10 7.37 2.12; C 2.95 8.07 1.61; C 2.03 7.14 0.92; C 2.77 5.80 0.91; C 8.71 4.71 1.62; C 7.41 4.46 2.29; C 6.95 5.72 2.78; C 7.85 6.73 2.45; C 8.96 6.16 1.72; C 2.42 1.85 1.72; C 1.57 2.89 2.30; C 0.29 2.33 2.53; C 0.28 0.96 2.19; C 1.60 0.61 1.66"}}, {"copies": 6, "per_nm²": 3.9, "each_further_copy_eV": {"rev-vdW-DF2": 4.9, "r²SCAN+rVV10": 5.56, "optB88-vdW": 4.68, "RPBE": 6.68, "range": "2.00 eV, 37% of their mean size (0.88 eV without RPBE)", "signs": "agree"}, "mean_of_all_copies_eV": {"rev-vdW-DF2": 4.4, "r²SCAN+rVV10": 4.91, "optB88-vdW": 4.4, "RPBE": 6.28}, "in_rev-vdW-DF2": {"copies_by_their_bonds": {"C to 1 Mo; C to 2 Mo (×2); H to 1 Mo": 3, "C to 1 Mo (×3); C to 2 Mo; H to 1 Mo": 3}, "bonds_to_the_slab_Å": {"C–Mo": "2.23 to 2.59", "H–Mo": "2.17"}, "to_the_nearest_other_copy_Å": "2.87 to 2.99", "mean_bader_charge_e": -0.69, "work_function_eV": 3.51, "largest_move_of_a_slab_atom_Å": 0.22, "structure_Å": "C 0.87 6.50 2.56; C 1.69 5.45 2.96; C 1.29 4.24 2.31; C 0.08 4.54 1.52; C -0.13 6.01 1.65; C 9.78 6.50 2.56; C 10.60 5.46 2.96; C 10.20 4.24 2.31; C 8.99 4.54 1.52; C 8.77 6.01 1.65; C -2.65 12.69 2.38; C -1.91 11.61 2.89; C -2.55 10.40 2.52; C -3.75 10.73 1.85; C -3.81 12.16 1.71; C 1.81 12.69 2.38; C 2.54 11.60 2.89; C 1.90 10.39 2.52; C 0.70 10.73 1.85; C 0.65 12.17 1.72; C 6.26 12.69 2.38; C 6.99 11.60 2.89; C 6.35 10.40 2.52; C 5.15 10.73 1.85; C 5.10 12.17 1.71; C 5.33 6.49 2.57; C 6.15 5.44 2.96; C 5.74 4.23 2.31; C 4.53 4.54 1.52; C 4.32 6.01 1.65"}}, {"copies": 7, "per_nm²": 4.5, "each_further_copy_eV": {"rev-vdW-DF2": 6.45, "r²SCAN+rVV10": 7.03, "optB88-vdW": 6.83, "RPBE": 8.93, "range": "2.48 eV, 34% of their mean size (0.58 eV without RPBE)", "signs": "agree"}, "mean_of_all_copies_eV": {"rev-vdW-DF2": 4.69, "r²SCAN+rVV10": 5.22, "optB88-vdW": 4.74, "RPBE": 6.66}, "in_rev-vdW-DF2": {"copies_by_their_bonds": {"C to 1 Mo; C to 2 Mo (×2); C to 3 Mo (×2); H to 1 Mo (×2)": 2, "C to 1 Mo (×2)": 1, "C to 1 Mo (×5)": 1, "C to 1 Mo; C to 2 Mo (×2); H to 1 Mo": 1, "C to 1 Mo; C to 2 Mo; C to 3 Mo; H to 1 Mo": 1, "C to 1 Mo (×2); H to 1 Mo (×2)": 1}, "bonds_to_the_slab_Å": {"C–Mo": "2.20 to 2.62", "H–Mo": "1.92 to 2.10"}, "to_the_nearest_other_copy_Å": "3.02 to 3.20", "mean_bader_charge_e": -0.84, "work_function_eV": 3.8, "largest_move_of_a_slab_atom_Å": 0.29, "structure_Å": "C 0.39 -0.05 2.51; C -0.08 1.31 2.40; C -0.80 1.61 3.56; C -0.77 0.47 4.41; C -0.04 -0.54 3.77; C 3.55 7.32 2.46; C 4.96 7.23 2.57; C 5.50 8.52 2.29; C 4.43 9.41 2.05; C 3.22 8.67 2.14; C 7.77 1.09 1.63; C 8.92 0.38 2.11; C 10.11 1.02 1.59; C 9.74 2.31 0.94; C 8.22 2.30 0.91; C -0.65 4.73 1.66; C -1.54 5.37 2.62; C -1.05 6.60 2.98; C 0.18 6.87 2.29; C 0.49 5.70 1.47; C 2.70 2.20 1.60; C 2.72 3.50 2.19; C 3.85 4.23 1.68; C 4.72 3.31 0.91; C 3.99 1.97 0.89; C -2.81 8.62 1.59; C -3.67 9.43 2.44; C -3.04 10.61 2.79; C -1.72 10.66 2.22; C -1.55 9.43 1.42; C 7.31 5.25 1.91; C 7.47 4.57 3.15; C 8.38 5.30 3.94; C 8.75 6.46 3.25; C 8.13 6.46 1.97"}}, {"copies": 8, "per_nm²": 5.2, "each_further_copy_eV": {"rev-vdW-DF2": 6.58, "r²SCAN+rVV10": 7.2, "optB88-vdW": 5.94, "RPBE": 8.06, "range": "2.12 eV, 31% of their mean size (1.26 eV without RPBE)", "signs": "agree"}, "mean_of_all_copies_eV": {"rev-vdW-DF2": 4.93, "r²SCAN+rVV10": 5.46, "optB88-vdW": 4.89, "RPBE": 6.83}, "in_rev-vdW-DF2": {"copies_by_their_bonds": {"C to 1 Mo (×2); H to 1 Mo": 2, "C to 1 Mo (×5)": 2, "C to 1 Mo (×4); C to 2 Mo; H to 1 Mo": 1, "C to 1 Mo; C to 2 Mo; H to 1 Mo": 1, "C to 1 Mo; C to 2 Mo": 1, "C to 1 Mo (×2); H to 1 Mo (×2)": 1}, "bonds_to_the_slab_Å": {"C–Mo": "2.23 to 2.65", "H–Mo": "2.02 to 2.17"}, "to_the_nearest_other_copy_Å": "2.83 to 3.07", "mean_bader_charge_e": -0.53, "work_function_eV": 4.05, "largest_move_of_a_slab_atom_Å": 0.32, "structure_Å": "C -0.74 8.49 3.59; C 0.39 8.61 4.40; C 1.45 7.88 3.81; C 0.99 7.30 2.62; C -0.38 7.71 2.44; C 1.10 10.60 1.91; C 1.56 11.81 2.47; C 2.99 11.78 2.52; C 3.41 10.54 1.99; C 2.25 9.82 1.58; C 8.55 6.65 2.17; C 7.86 7.90 2.14; C 8.82 8.92 1.93; C 10.11 8.32 1.80; C 9.93 6.91 1.98; C 0.92 3.66 1.89; C 1.48 4.03 3.13; C 0.53 4.79 3.84; C -0.64 4.87 3.09; C -0.47 4.17 1.83; C -6.30 10.68 3.82; C -6.38 11.93 4.47; C -6.92 12.87 3.59; C -7.19 12.22 2.36; C -6.81 10.84 2.52; C 5.07 7.01 3.18; C 5.72 5.77 3.15; C 5.13 4.95 2.18; C 4.02 5.69 1.55; C 4.07 7.02 2.19; C 8.15 3.35 1.91; C 7.72 3.44 3.26; C 8.83 3.59 4.09; C 9.99 3.51 3.31; C 9.63 3.40 1.94; C -2.96 11.33 2.69; C -1.61 11.71 2.67; C -1.52 13.00 2.08; C -2.86 13.43 1.81; C -3.75 12.39 2.16"}}, {"copies": 9, "per_nm²": 5.8, "each_further_copy_eV": {"rev-vdW-DF2": 8.39, "r²SCAN+rVV10": 9.16, "optB88-vdW": 8.25, "RPBE": 10.28, "range": "2.03 eV, 23% of their mean size (0.91 eV without RPBE)", "signs": "agree"}, "mean_of_all_copies_eV": {"rev-vdW-DF2": 5.31, "r²SCAN+rVV10": 5.87, "optB88-vdW": 5.27, "RPBE": 7.22}, "in_rev-vdW-DF2": {"copies_by_their_bonds": {"C to 1 Mo; H to 1 Mo": 2, "C to 1 Mo (×4); C to 2 Mo": 2, "C to 1 Mo (×2); H to 1 Mo (×2)": 1, "C to 1 Mo (×2); H to 1 Mo": 1, "C to 1 Mo": 1, "C to 1 Mo; C to 2 Mo; H to 1 Mo": 1, "C to 1 Mo (×4); C to 2 Mo; H to 1 Mo": 1}, "bonds_to_the_slab_Å": {"C–Mo": "2.21 to 2.62", "H–Mo": "2.00 to 2.16"}, "to_the_nearest_other_copy_Å": "2.81 to 3.03", "mean_bader_charge_e": -0.49, "work_function_eV": 4.43, "largest_move_of_a_slab_atom_Å": 0.28, "structure_Å": "C -0.61 7.56 2.36; C -1.04 7.85 3.69; C 0.05 7.68 4.54; C 1.18 7.30 3.77; C 0.78 7.19 2.43; C -6.25 12.06 2.37; C -6.30 12.64 3.67; C -6.66 11.64 4.57; C -6.86 10.43 3.86; C -6.57 10.67 2.51; C 7.54 3.00 1.94; C 6.85 3.60 3.06; C 6.89 2.70 4.12; C 7.62 1.55 3.72; C 8.05 1.72 2.41; C 1.55 4.25 3.60; C 2.44 4.47 4.62; C 3.74 4.01 4.22; C 3.64 3.48 2.96; C 2.28 3.67 2.46; C 8.22 6.37 4.23; C 8.39 7.73 4.65; C 8.96 8.45 3.62; C 9.12 7.57 2.46; C 8.70 6.25 2.94; C 3.68 10.70 1.90; C 2.49 9.89 1.63; C 1.75 9.90 2.88; C 2.48 10.57 3.85; C 3.63 11.11 3.25; C -2.10 4.84 2.28; C -0.81 4.51 1.74; C -0.75 3.09 1.68; C -1.99 2.55 2.10; C -2.81 3.65 2.50; C 3.84 6.58 2.23; C 4.81 5.78 1.55; C 6.06 6.46 1.64; C 5.85 7.69 2.30; C 4.48 7.75 2.68; C -1.66 12.22 2.28; C -1.10 10.97 1.95; C -2.18 10.07 1.70; C -3.40 10.77 1.92; C -3.08 12.09 2.27"}}], "denser_layers": "With 10 copies PET-MAD's relaxations left no such layer: two copies came within bonding distance (28 starts); a copy rose out of contact with the slab (4 starts). DFT didn't try that count. Beyond 8 in the cell further copies bind over 3.5 eV more weakly than a lone one in rev-vdW-DF2, so those rows are forced packings. A real layer may saturate well before that.", "unevenness": "In rev-vdW-DF2 these counts lie above patches of a thinner and a denser layer: 5 (0.24 eV a cell). Either the copies gather into islands, or the cell or the search missed a lower arrangement.", "lower_structures": ["In rev-vdW-DF2, with 9 in the cell, a start in which two copies came within bonding distance ended 2.28 eV a cell lower, so that layer is at best metastable."], "whether_the_methods_agree_on_further_copies": {"margin_eV": 0.05, "on_each_member's_sign": {"agree": 9, "disagree": 0}, "on_each_pair's_order": {"agree": 34, "disagree": 1, "too_close_to_tell": 1}}, "run_times": ["a search for a fragment's layers with the learned potential PET-MAD (218 atoms): 6,523 s on 16 vCPUs (AMD EPYC).", "anneals by molecular dynamics, and relaxations with a learned potential, and not DFT, 9 runs (118 to 198 atoms): 101 to 175 s each on one shared H100.", "relaxations with a learned potential, and not DFT, 9 runs (118 to 198 atoms): 2 to 4 s each on one shared H100.", "rev-vdW-DF2 relaxation of a slab in our DFT code, 39 runs (108 to 198 atoms): 110 to 3,120 s each on 16 vCPUs (AMD EPYC, Intel Xeon).", "rev-vdW-DF2 single point on a slab in our DFT code, with a search for lower electronic states, 11 runs (108 to 198 atoms): 54 to 2,678 s each on 16 vCPUs (AMD EPYC, Intel Xeon).", "r²SCAN+rVV10 single point on a slab in our DFT code, with a search for lower electronic states, 10 runs (108 to 198 atoms): 250 to 647 s each on 16 vCPUs (AMD EPYC, Intel Xeon).", "optB88-vdW single point on a slab in our DFT code, with a search for lower electronic states, 10 runs (108 to 198 atoms): 64 to 294 s each on 16 vCPUs (AMD EPYC, Intel Xeon).", "RPBE single point on a slab in our DFT code, with a search for lower electronic states, 10 runs (108 to 198 atoms): 67 to 181 s each on 16 vCPUs (AMD EPYC, Intel Xeon)."]}